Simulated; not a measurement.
{"formula": "Ca2Co3O8", "space_group": "P-1", "property": "magnetic ground state among collinear orders", "method": {"name": "r²SCAN+U (U = 2.3 eV on Co)", "program": "dft", "known_error": "On oxides and halides with a U in our tests, it told rightly whether a magnet has a net moment or is an antiferromagnet in 158 of 184, missed measured ordered moments by 0.3 μB on average, and gave an order to 10 of 11 that really have none. Its competing phases and elements may have used one too. Put on one zero, their energies agreed within 0.13 meV per atom in nine of ten, but about one magnetic run in fifty ended in another state."}, "notes": ["The moments are spins alone, and a site's is that within a sphere whose radius is about 0.4 of its atom's shortest bond.", "A label such as Co1 counts that element's sites, in the structure's order.", "In our tests on oxides, the gap in r²SCAN with a U missed measured ones by 0.5 eV on average, and was about as often too wide as too narrow.", "With a U, an order of the d orbitals can distort a crystal far more than it really does."], "caution": "Some of these results are doubtful; see the notes after them.", "structure": {"cell": {"a": 4.899, "b": 5.729, "c": 6.114, "alpha": 116.89, "beta": 107.35, "gamma": 90.07}, "sites": [["Ca", "2i", 0.1725, 0.7216, 0.4505], ["Co", "1a", 0, 0, 0], ["Co", "2i", 0.4951, 0.2559, 0.0006], ["O", "2i", 0.1059, 0.6824, 0.8093], ["O", "2i", 0.1153, 0.1237, 0.8021], ["O", "2i", 0.4036, 0.0887, 0.1924], ["O", "2i", 0.4644, 0.5895, 0.2052]], "relaxed_in": "r²SCAN+U (U = 2.3 eV on Co)", "starting_structure": "a calculated one from the Materials Project"}, "values": {"magnetic_order": "ferrimagnetic", "kind_of_order_is_decided_in_this_method": false, "net_moment_μB_per_formula_unit": 1.0, "magnetisation_T": 0.081, "site_moments_μB": {"Co1": 0.91, "Co2": [0.84, -0.84], "O3": [-0.01, -0.08], "O4": [0.16, -0.16], "O1": 0.04, "O2": [0.06, -0.06]}, "list_of_orders": [{"order": "spins opposed in all of the Co2–Co2 pairs at 2.80 Å, none of the Co1–Co2 pairs at 2.83 Å and none at 2.88 Å", "energy_meV_per_magnetic_atom": -4.3}, {"order": "the ground state's order (spins opposed in all of the Co2–Co2 pairs at 2.80 Å, half of the Co1–Co2 pairs at 2.83 Å and half at 2.88 Å)", "energy_meV_per_magnetic_atom": -4.1}, {"order": "spins opposed in all of the Co2–Co2 pairs at 2.80 Å, none of the Co1–Co2 pairs at 2.83 Å and all at 2.88 Å", "energy_meV_per_magnetic_atom": -4.1}, {"order": "parallel spins", "energy_meV_per_magnetic_atom": 0}]}, "ground_state": {"method": "r²SCAN+U", "program": "dft", "energy_above_hull_meV_per_atom": 40}, "notes_on_the_results": {"notes": ["By their coarse meshes of k-points, the list's energies can be several meV off.", "The crystal's relaxation began in space group C2/m with 13 atoms in the primitive cell, and didn't keep that symmetry.", "Learned potentials relaxed some other structures of this formula and put them higher, and DFT didn't calculate them, so one may still be lower.", "The magnetic order is undecided, since the lowest states are too close to rank with confidence. One of them has opposed spins and no net moment, and the values are for another. Spins are opposed in all of the Co2–Co2 pairs at 2.80 Å and in half of the Co1–Co2 pairs at 2.83 Å.", "No state is clearly lower than this one, of those found from 23 collinear starts. The list's distances and energies, per Co, are from rougher runs with fewer k-points, on the structure relaxed from parallel spins. With the two compared states relaxed and with the full k-points, this state lies 4.3 meV per Co below parallel spins. The list leaves out further states, from −3.9 up.", "The electrons with a U may settle in several states, and this is the lowest that a search found in this cell. The orbitals with a U have less symmetry than the starting structure, and the atoms were free to follow. A run that starts from free atoms' orbitals, with high parallel spins, ends instead in a metal with moments of 2.4 μB. That lies 143 meV per atom above the lowest state that a search of the orbitals finds, with both on a starting guess that a learned potential had relaxed and DFT hadn't."]}}